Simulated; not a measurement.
{"material": "amorphous B₄₅Si₃₂Zr₂₃ oxynitride with 20% N", "family": "silicate glasses and oxynitrides", "design": {"base": "B", "second": "Si", "second_percent": 32, "third": "Zr", "third_percent": 23, "fourth": null, "fourth_percent": 0, "nitrogen": 20}, "nominal_atomic_percent": {"B": 17.22, "N": 12.35, "O": 49.39, "Si": 12.24, "Zr": 8.8}, "method": "One cell of this glass, which learned potentials quenched from the melt and DFT then relaxed. One cell's values scatter about the glass's. Springs kept the hot anions from pairing. So fast a quench leaves more disorder than a real glass has, and the composition may really crystallise or unmix. VASP then calculated the cells in r²SCAN+rVV10 at one k-point, without spin. A cell counts as relaxed if no force is over 0.15 eV/Å. A learned potential proposes how the ions follow a strain or a field, and directions in which it slides are pinned. That can leave one cell's modulus a fifth too high. The moduli are Voigt's averages, an upper bound. Neighbours are counted within 1.32 times the cation's usual distance to its three nearest anions, and their means are over the cations. The mean bond length averages each kind of bond's median. The formation energy is from the elements' crystals and molecules, whose runs had their own cutoff and k-meshes, with no correction. The electrons' responses are plain r²SCAN's. The spectrum is of independent electrons on a finer mesh, with the empty bands raised by HSE06's shift. Tauc's line is fitted where α is 30,000 to 200,000 per cm, and no gap is given where it ends well below the cells' lowest transitions. The index is at 633 nm, from ε∞ in a finite field, with that spectrum's dispersion.", "check_against_measurements": {"summary": "Against measurements on dense films and bulk glasses of oxides and oxynitrides, this method's mean error, and its root-mean-square error in a change, were: density 1% low and 5% (45 cases); Young's modulus 18% low and 21% (29 cases); index 1% high and 3% (34 cases); dielectric constant κ 3% low and 37% (76 cases); Tauc gap 13% low and 23% (31 cases, and 1 with no value). Over amorphous materials of all sorts, they were 1% high and 2% for 50 bond lengths, and 1% high and 13% for 53 coordination numbers. No formation energy or thermal conductivity was compared.", "properties": {"density": {"bar": "met", "least_change_taken_as_resolved": "12%"}, "Young's modulus": {"bar": "missed, with an error in a change of 21% (23% among films), against a bar of 11% and 64% for predicting no change", "least_change_taken_as_resolved": "26%"}, "refractive index": {"bar": "missed, with an error in a change of 4.1% among films, against a bar of 3.5% and 19% for predicting no change", "least_change_taken_as_resolved": "7%"}, "dielectric constant κ": {"bar": "missed, with an error in a change of 37% (45% among films), against a bar of 15% and 90% for predicting no change", "least_change_taken_as_resolved": "57%"}, "Tauc gap": {"bar": "missed, with an error in a change of 23%, against a bar of 9% and 39% for predicting no change", "least_change_taken_as_resolved": "26%"}, "mean bond length": {"bar": "missed, with an error in a change of 2.7% among films, against a bar of 2% and 22% for predicting no change", "least_change_taken_as_resolved": "4%"}, "mean coordination number": {"bar": "missed, with an error in a change of 13% (15% among films), against a bar of 10% and 69% for predicting no change", "least_change_taken_as_resolved": "17%"}}}, "atoms_in_the_cell": {"B": 18, "N": 12, "O": 49, "Si": 12, "Zr": 8}, "density_g_per_cm3": 2.986, "mean_coordination": 3.947, "mean_bond_length_angstrom": 1.721, "formation_energy_ev_per_atom": -2.511, "static_dielectric_constant": 7.52, "refractive_index": 1.753, "tauc_gap_ev": 4.791, "electronic_dielectric_constant": 2.997, "hse06_gap_between_levels_at_gamma_ev": 4.659, "failures": ["It gave no elastic constants. They came out unstable, which this method's noise can cause."], "structure_from_the_learned_potential": {"cubic_cell_side_angstrom": 10.706, "positions_angstrom": {"B": [[4.136, 5.372, 5.893], [4.575, 7.593, 6.206], [7.092, 1.464, 0.617], [0.986, 6.854, 0.234], [7.964, 6.496, 10.646], [7.542, 2.027, 5.299], [1.39, 4.389, 0.635], [10.431, 3.083, 2.07], [7.782, 10.019, 10.418], [3.344, 0.825, 10.007], [5.034, 2.496, 1.365], [8.251, 1.468, 9.1], [1.032, 9.163, 1.104], [3.869, 0.243, 7.654], [6.713, 1.988, 2.942], [8.464, 8.133, 1.615], [1.845, 4.261, 9.053], [8.974, 6.698, 4.588]], "N": [[8.22, 9.302, 0.823], [1.261, 8.407, 6.825], [0.508, 7.842, 1.126], [8.379, 6.701, 1.316], [2.939, 6.176, 5.703], [10.136, 7.52, 4.864], [1.03, 3.227, 1.397], [5.211, 6.251, 6.172], [4.357, 8.269, 4.924], [7.723, 7.026, 5.142], [8.065, 0.825, 10.443], [5.422, 2.483, 2.737]], "O": [[4.221, 7.926, 7.538], [9.5, 7.352, 7.541], [2.561, 4.716, 7.979], [7.465, 2.422, 3.978], [2.416, 1.062, 2.497], [9.427, 4.031, 1.782], [7.209, 6.261, 7.689], [0.297, 10.255, 1.464], [8.74, 2.091, 5.892], [4.266, 0.128, 0.071], [2.329, 4.375, 10.331], [2.245, 7.52, 3.348], [6.424, 1.449, 5.827], [1.936, 2.187, 4.805], [6.449, 9.757, 3.997], [1.527, 10.403, 4.653], [8.938, 8.56, 2.854], [2.881, 10.521, 6.851], [2.177, 1.284, 10.546], [7.392, 1.226, 1.979], [0.259, 3.094, 6.528], [1.503, 6.927, 9.678], [5.988, 2.208, 0.355], [1.1, 5.013, 3.948], [5.154, 10.516, 7.443], [2.334, 9.332, 0.766], [9.3, 10.665, 4.227], [7.066, 9.472, 9.371], [4.362, 5.831, 3.411], [6.941, 4.797, 2.501], [4.515, 8.313, 10.5], [9.124, 4.586, 7.645], [10.18, 1.989, 2.876], [6.696, 6.701, 10.226], [9.232, 5.725, 3.622], [0.682, 5.893, 6.779], [4.493, 9.29, 2.329], [7.221, 1.328, 8.246], [8.928, 6.079, 9.773], [3.761, 2.814, 1.045], [0.189, 0.239, 6.66], [3.562, 1.07, 8.691], [4.057, 4.06, 5.519], [0.862, 5.614, 0.974], [9.362, 2.179, 8.769], [4.071, 0.267, 4.329], [0.563, 3.797, 8.985], [6.897, 4.473, 5.443], [7.537, 9.871, 6.631]], "Si": [[4.843, 9.591, 3.91], [3.911, 9.421, 0.824], [8.767, 6.057, 8.17], [2.581, 0.853, 4.085], [10.135, 3.348, 7.925], [6.85, 5.94, 6.086], [1.451, 9.996, 6.31], [3.466, 6.941, 4.207], [6.617, 0.419, 7.077], [0.004, 7.351, 6.434], [8.436, 5.245, 2.26], [2.307, 2.078, 1.252]], "Zr": [[9.26, 10.662, 2.165], [8.097, 9.114, 4.883], [10.483, 1.462, 5.127], [5.595, 4.28, 3.872], [1.791, 4.304, 5.601], [5.81, 8.02, 9.099], [2.307, 6.836, 7.816], [0.477, 6.764, 3.018]]}}, "structure_relaxed_by_dft": {"cubic_cell_side_angstrom": 10.718, "positions_angstrom": {"B": [[4.15, 5.382, 5.902], [4.586, 7.601, 6.208], [7.086, 1.455, 0.619], [0.986, 6.864, 0.233], [7.999, 6.499, 10.668], [7.563, 2.063, 5.296], [1.377, 4.393, 0.631], [10.453, 3.089, 2.081], [7.785, 10.016, 10.427], [3.368, 0.827, 10.032], [5.038, 2.512, 1.386], [8.24, 1.47, 9.102], [1.038, 9.183, 1.098], [3.875, 0.245, 7.656], [6.722, 1.974, 2.952], [8.464, 8.138, 1.622], [1.833, 4.275, 9.055], [8.986, 6.695, 4.602]], "N": [[8.226, 9.312, 0.827], [1.253, 8.415, 6.825], [0.52, 7.858, 1.118], [8.41, 6.704, 1.325], [2.948, 6.181, 5.706], [10.144, 7.517, 4.861], [1.033, 3.231, 1.402], [5.228, 6.257, 6.16], [4.364, 8.274, 4.923], [7.736, 7.025, 5.163], [8.043, 0.822, 10.44], [5.434, 2.487, 2.756]], "O": [[4.235, 7.923, 7.545], [9.51, 7.353, 7.546], [2.554, 4.732, 7.977], [7.513, 2.398, 3.961], [2.417, 1.063, 2.506], [9.434, 4.022, 1.787], [7.21, 6.264, 7.705], [0.296, 10.273, 1.462], [8.76, 2.126, 5.902], [4.284, 0.137, 0.104], [2.313, 4.374, 10.334], [2.224, 7.541, 3.376], [6.436, 1.486, 5.82], [1.947, 2.184, 4.82], [6.453, 9.772, 4.007], [1.542, 10.405, 4.661], [8.926, 8.581, 2.864], [2.864, 10.534, 6.882], [2.198, 1.294, 10.563], [7.373, 1.184, 1.98], [0.262, 3.09, 6.537], [1.512, 6.934, 9.687], [5.999, 2.239, 0.371], [1.115, 5.015, 3.944], [5.153, 10.546, 7.385], [2.342, 9.355, 0.761], [9.33, 10.666, 4.247], [7.081, 9.463, 9.37], [4.344, 5.837, 3.395], [6.95, 4.804, 2.511], [4.526, 8.33, 10.506], [9.121, 4.588, 7.638], [10.2, 1.998, 2.89], [6.727, 6.714, 10.261], [9.235, 5.722, 3.632], [0.685, 5.905, 6.773], [4.492, 9.287, 2.34], [7.215, 1.335, 8.24], [8.953, 6.078, 9.781], [3.761, 2.836, 1.076], [0.181, 0.241, 6.657], [3.605, 1.056, 8.717], [4.056, 4.064, 5.518], [0.843, 5.618, 0.962], [9.357, 2.18, 8.771], [4.081, 0.271, 4.339], [0.547, 3.814, 8.982], [6.905, 4.456, 5.45], [7.544, 9.901, 6.629]], "Si": [[4.846, 9.598, 3.92], [3.921, 9.428, 0.831], [8.774, 6.059, 8.178], [2.588, 0.851, 4.094], [10.131, 3.347, 7.925], [6.864, 5.931, 6.094], [1.447, 10.006, 6.319], [3.46, 6.946, 4.21], [6.618, 0.44, 7.058], [10.715, 7.359, 6.43], [8.45, 5.242, 2.267], [2.312, 2.083, 1.262]], "Zr": [[9.271, 10.676, 2.18], [8.104, 9.125, 4.891], [10.496, 1.472, 5.133], [5.584, 4.296, 3.876], [1.796, 4.31, 5.611], [5.831, 7.999, 9.118], [2.311, 6.859, 7.825], [0.473, 6.766, 3.008]]}}, "run_times": ["melt and quench on the learned potential PET-MAD-S 1.6 (with VASP's single points, to correct its pressure), 6 runs (97 to 102 atoms): 5,375 to 7,012 s each on 4 vCPUs (AMD EPYC).", "r²SCAN+rVV10 relaxation in VASP, 6 runs (97 to 102 atoms): 197 to 880 s each on 16 vCPUs (AMD EPYC, Intel Xeon).", "r²SCAN response to a field in VASP, 4 runs (97 to 102 atoms): 792 to 2,006 s each on 16 vCPUs (AMD EPYC, Intel Xeon).", "r²SCAN+rVV10 force constants in VASP, 4 runs (97 to 102 atoms): 418 to 543 s each on 16 vCPUs (AMD EPYC, Intel Xeon).", "r²SCAN+rVV10 elastic constants in VASP, 4 runs (97 to 102 atoms): 931 to 1,855 s each on 16 vCPUs (AMD EPYC).", "HSE06 levels in VASP, 4 runs (97 to 102 atoms): 125 to 190 s each on 16 vCPUs (AMD EPYC).", "r²SCAN optical spectrum in VASP, 4 runs (97 to 102 atoms): 391 to 637 s each on 16 vCPUs (AMD EPYC, Intel Xeon).", "r²SCAN response to a field in VASP (again, by damped steps, as the Born charges had missed their sum rule) (99 atoms): 1,594 s on 16 vCPUs (AMD EPYC).", "r²SCAN+rVV10 elastic constants in VASP, with no result, 2 runs: 604 to 648 s each on 16 vCPUs (Intel Xeon)."]}